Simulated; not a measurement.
{"formula": "ZnGeO3", "space_group": "R-3", "property": "doping limits", "method": {"name": "r²SCAN supercells of the charged native defects, at one k-point, corrected for their size, and set against HSE06's band edges", "program": "VASP 6.6.1, with our DFT code for the band edges and the permittivity, and pydefect 0.10.1 for the correction", "known_error": "Where two crystals' limits differed by 0.75 eV or more, the one with the lower value had reached the higher measured carrier density in 26 of 26 p-type pairs, mostly against three oxides, and 36 of 47 n-type ones, and in wide gaps the limits can be too hopeful by 0.7 eV or more."}, "notes": ["The limits are from vacancies of Zn, Ge and O; interstitial Zn, Ge and O; the antisites O on Zn, O on Ge, Zn on O, Ge on O, Ge on Zn and Zn on Ge. Net charges are in brackets, with any spin. With its electrons paired, each is taken at its usual charges, or, if it has none, at growing charges of both signs, up to one that is too great for it, and beyond 4 only as far as its ions' full charges lead. Unpaired electrons are tried where one of those states has a level for them. A listed state needn't be the defect's stable one anywhere in the gap, and at a high charge may include carriers that the host traps beside it. The supercell has 80 atoms, and its images lie 9.9 Å apart. There, at one mean-value k-point, away from Γ, VASP relaxed 79 defect structures with PBEsol, and then, with r²SCAN, each defect's best at each charge that it held. A relaxation stops, often at its first step in the second functional, once it is predicted to gain under 4 meV more in the first or 8 meV in the second, and that gain is counted. One that runs out of steps may have up to 50 meV left. The size correction (after Kumagai and Oba) uses a static permittivity of 11.9 to 18.6 by axis.", "A limit is the Fermi level at which the first of these native defects costs nothing, and says nothing of whether a dopant dissolves or is shallow.", "The remaining notes are on the crystal's structure and ground state.", "The gap in r²SCAN is typically 20 to 30% too narrow, by our tests."], "caution": "Some of these results are doubtful; see the notes after them.", "values": {"host_band_gap_eV": 4.42, "p_type_limit_above_valence_band_eV": 1.8, "n_type_limit_below_conduction_band_eV": null, "growth_for_these_limits": "the best for each doping"}, "structure": {"cell": {"a": 4.966, "c": 13.852}, "sites": [["Zn", "6c", 0, 0, 0.1326], ["Ge", "6c", 0, 0, 0.3437], ["O", "18f", 0.015, 0.3765, 0.9237]], "relaxed_in": "r²SCAN", "starting_structure": "a calculated one from the Materials Project"}, "ground_state": {"method": "r²SCAN", "program": "our DFT code", "energy_above_hull_meV_per_atom": 16, "magnetic_order": "none"}, "notes_on_the_results": {"notes": ["Aligned by the mean electrostatic potential, HSE06's valence-band top lies 0.91 eV below r²SCAN's, and its conduction-band bottom 0.33 eV above r²SCAN's, whose gap is 3.18 eV with the supercell's settings. The chemical potentials are bounded by the crystal's competing phases, calculated in our DFT code with r²SCAN at 0 K, and by O₂ at 1000 K and 1 bar, with free energies from CODATA and the NIST-JANAF tables. Any lower form of its own formula is ignored. These energies put the crystal 16 meV per atom above its competing phases of other formulas, which is within the functional's error, so it is taken as level with them, which narrows the chemical potentials' range or fixes them.", "p-type limit: 1.80 eV, counted from the valence-band top into the gap. With the Fermi level there, Ge on Zn (2+) costs nothing. This is with chemical potentials, counted from the elements at 0 K, of −2.31 eV for Zn, −3.25 eV for Ge and −1.10 eV for O, in equilibrium with O₂ gas at 1000 K and 1 bar, solid GeO₂ from the Materials Project and solid Zn₂GeO₄ from Alexandria. The limit depends on how stable solid Zn₂GeO₄ really is, for which only a predicted structure was used.", "In that growth, with the Fermi level at the valence-band top, the formation energies, in the order in which the donors would pin it, are −3.60 eV for Ge on Zn (2+), −2.37 eV for the O vacancy (2+), −4.72 eV for interstitial Ge (4+), −2.24 eV for interstitial Zn (2+), −3.38 eV for Zn on O (4+), −4.65 eV for Ge on O (6+), −2.97 eV for Ge on O (5+, spin 1/2), −1.76 eV for Ge on O (4+), −0.98 eV for Zn on O (3+, spin 1/2), −0.61 eV for interstitial Ge (3+, spin 1/2), 0.33 eV for Ge on Zn (+, spin 1/2), 1.07 eV for Ge on O (3+, spin 1/2), 1.00 eV for Zn on O (2+), 0.84 eV for the O vacancy (+, spin 1/2), 2.43 eV for interstitial Ge (2+), 3.73 eV for O on Zn (2+), 3.91 eV for Ge on O (2+), 7.54 eV for O on Ge (2+, spin 1), 4.42 eV for O on Zn (+, spin 1/2), 5.26 eV for Zn on O (+, spin 1/2), 7.39 eV for O on Ge (+, spin 1/2) and 7.69 eV for Ge on O (+, spin 1/2). Where a defect costs more at a greater charge, by these energies it never takes that charge with the Fermi level in the gap. Ge on Zn (2+) has 6 O at 1.88 to 2.05 Å, where Zn had 6 O at 1.99 to 2.30 Å.", "n-type limit: not settled, since a calculation gave no energy for interstitial O (2−), which might pin first. The structures that did settle put it at 0.12 eV or more, counted from the conduction-band bottom into the gap. With the Fermi level at that value, the Zn vacancy (2−) costs nothing. This is with chemical potentials, counted from the elements at 0 K, of −0.68 eV for Zn, 0.00 eV for Ge and −2.73 eV for O, in equilibrium with elemental Ge, solid GeO₂ from the Materials Project and solid Zn₂GeO₄ from Alexandria. The limit depends on how stable solid Zn₂GeO₄ really is, for which only a predicted structure was used.", "In that growth, with the Fermi level at the conduction-band bottom, the formation energies, in the order in which the acceptors would pin it, are −0.25 eV for the Zn vacancy (2−), 0.09 eV for Zn on Ge (2−), 2.55 eV for the Ge vacancy (4−), 5.03 eV for O on Zn (4−), 4.05 eV for the Ge vacancy (3−, spin 1/2), 9.46 eV for O on Ge (6−), 8.59 eV for O on Ge (5−, spin 1/2), 5.31 eV for O on Zn (3−, spin 1/2), 8.46 eV for O on Ge (4−), 2.35 eV for Zn on Ge (−, spin 1/2), 5.28 eV for O on Zn (2−), 8.10 eV for O on Ge (3−, spin 1/2), 6.10 eV for Ge on O (2−), 6.90 eV for Zn on O (2−), 3.72 eV for the Zn vacancy (−, spin 1/2), 9.16 eV for O on Ge (2−), 5.92 eV for Ge on O (−, spin 1/2), 6.59 eV for Zn on O (−, spin 1/2), 6.69 eV for O on Zn (−, spin 1/2) and 11.11 eV for O on Ge (−, spin 1/2). Where a defect costs more at a greater charge, by these energies it never takes that charge with the Fermi level in the gap. Around the Zn vacancy (2−), its 6 nearest O (at first 1.99 to 2.30 Å away) move about 0.05 Å outwards.", "HSE06 often falls short in a gap this wide. DD-RSH-CAM, a hybrid whose exact exchange follows the crystal's screening in r²SCAN, puts the band edges 5.8 eV apart, by our DFT code and without spin–orbit coupling. In oxides that is often 0.5 eV or more too wide. With its edges in place of HSE06's, the same defects would give a p-type limit of 2.91 eV. In our tests on four oxides and nitrides, published n-type limits lay within about 0.2 eV of DD-RSH-CAM's, and three p-type ones between the two hybrids'.", "O on Zn (4+), O on Zn (3+), O on Ge (4+) and O on Ge (3+) are left out, since each doesn't hold that charge here, and takes electrons from the valence band or from distant atoms. Zn on O (4−), Zn on O (3−), Ge on O (4−) and Ge on O (3−) are left out, since each doesn't hold that charge here, and gives electrons to the conduction band or to distant atoms. Whether a defect holds a charge was tested only in PBEsol or r²SCAN, so a state that is left out might be held with the Fermi level between r²SCAN's band edge and HSE06's. A hole or an electron in a wide orbital that is made of a band's own states is taken to move with that band's edge from r²SCAN to HSE06. The formation energies above include that change, which is 0.91 eV for O on Ge (2+, spin 1) and 0.91 eV for the Zn vacancy (−, spin 1/2).", "The remaining notes are on the crystal's structure and ground state.", "Learned potentials relaxed some other structures of this formula and put them higher, and DFT didn't calculate them, so one may still be lower."]}, "run_times": {"this_property": ["Our DFT code, r²SCAN single point (10 atoms, 98 k-points): 5 s on 4 vCPUs (Intel Xeon 6975P-C).", "Our DFT code, HSE06 single point with band energies (10 atoms, 4×4×4 k-mesh, bands at 1 k-point): 23 s on 16 vCPUs (AMD EPYC).", "Our DFT code, r²SCAN single point with band energies (10 atoms, 6×6×6 k-mesh, bands at 4 k-points): 7 s on 4 vCPUs (Intel Xeon Platinum 8175M).", "Our DFT code, r²SCAN DFPT Γ-point phonons, permittivity and Born charges with their ground state (10 atoms, 98 k-points, further k-points of its own for the field's response): 24 s on 4 vCPUs (AMD EPYC).", "pydefect, finite-size charge corrections, 122 runs: 1 to 3 s each on 4 vCPUs (AMD EPYC), summing to 5.5 min.", "Our DFT code, r²SCAN DFPT permittivity and Born charges with their ground state (10 atoms, 98 k-points, further k-points of its own for the field's response): 6 s on 16 vCPUs (AMD EPYC).", "Our DFT code, RPA@r²SCAN dielectric matrix at one q-point with its ground state (10 atoms, 9 k-points, 885 empty bands, 150 eV screening cutoff): 11 s on 4 vCPUs (AMD EPYC).", "Our DFT code, DD-RSH-CAM single point (10 atoms, 4×4×4 k-mesh): 13 s on 16 vCPUs (AMD EPYC).", "Our DFT code, DD-RSH-CAM's screened stand-in single point with band energies (10 atoms, 4×4×4 k-mesh, bands at 1 k-point): 19 s on 16 vCPUs (AMD EPYC).", "Its runs, timed or not, include those on the perfect crystal, and any on an element, but not those behind its hull of competing phases."]}}